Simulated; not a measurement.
{"step": "Hf(NH)Br2* → HfBr2* + NH*", "face": "HfN(100)", "about": "Part of a network of reactions for the thermal atomic layer deposition of HfN on itself. The slab was cut from the crystal at rev-vdW-DF2's lattice (a = 4.529 Å), and is 6.9 Å thick, with its lowest 50% of atoms held and Hf and N outermost. In rev-vdW-DF2 it had the lowest surface energy of 6 endings with the film's own formula, of 6 low-index faces that aren't polar, each in its smallest cell. In rev-vdW-DF2's tests of this slab with Cl, CO and an adatom, a finer k-mesh than the energies' moved an energy of adsorption by up to 0.02 eV (1.1%), a wider cell (where the site was the same) by 0.01 eV (0.6%), and more held layers by 0.07 eV (3.0%), where the percentages are of those energies' mean size. Its low work function can bring the program's warning of density in the vacuum, but 7.5 Å more vacuum moved the energies of NH₃, NH₂ and Br by at most 0.001 eV (0.1% of their binding). Vibrations are taken on a rigid slab, so by the reduced mass the stretch of a bond to one of its N, other than H's, can be a quarter or more too low.", "method": "Plane-wave PAW DFT in our DFT code. rev-vdW-DF2 made the structures and vibrations, from starts that learned potentials proposed, and r²SCAN+rVV10, optB88-vdW and RPBE are single points on those structures. optB88-vdW is close kin to rev-vdW-DF2, so their agreement shows little, and RPBE has no dispersion, so it binds large fragments too weakly. A star marks what is adsorbed. Each fragment is alone in its cell on a clean face, where a film that grows is crowded and rough. Energies are electronic, with no zero-point energy unless they say so. The slab is Hf40N40, with its lowest 40 atoms held, in a cell of 1.03 nm² by 22.5 Å, with a dipole correction. Its k-mesh is 2×2 shifted for structures and 3×3 for energies, which are extrapolated from a Gaussian smearing of 0.2 eV. Each energy had a search for lower electronic states. rev-vdW-DF2's also tested for a magnet, and the other methods have spin only where it found one. Wavenumbers are with the slab held still, so by the reduced mass the stretch of a bond to one of its atoms is too low, by up to about half where that atom is much the lighter. Reactants and products are each at their lowest found, and apart, from runs that aren't among those timed here. Atoms count as bonded within 1.22 times the sum of their covalent radii plus 0.1 Å, and hollows of different stacking aren't told apart.", "search": "The learned potential PET-MAD began 18 scans and 40 guesses with the bonds half made, and refined the lowest, which it also tried at 24 other places. Another learned potential climbed from 32 copies of the lowest tops. DFT tried 2 of the lowest paths, and a lower one may exist. Moves between sites and conformers are taken to be faster than the step. One calculator jumped between all these structures, which is the likely cause of any warning on its trajectory's energy.", "known_errors": ["Against 15 barriers of small molecules on Ru, Rh, Ir and NiAl, derived from measurements (three are those of functionals that match molecular beams, one of them RPBE), the mean absolute error was 0.41 eV (46% of the mean size) in rev-vdW-DF2, 0.50 (55%) in r²SCAN+rVV10, 0.35 (39%) in optB88-vdW and 0.16 (18%) in RPBE. On average rev-vdW-DF2 put the 7 from the gas 0.56 eV (77%) too low, the 5 splittings on the surface 0.29 eV (31%) too low and the 3 recombinations 0.28 eV (22%) too high. In rev-vdW-DF2, 29 differences between them of over 0.2 eV (0.87 on average) were 58% off, and 86% had the right sign. So rev-vdW-DF2 missed our pass mark (0.2 eV and 25%, with differences under 50% off and 85% right in sign). RPBE met it. Trends between faces are barely tested. No measured case had a halogen, a precursor or a large ligand, or was on Mo or a silicide.", "In all 26 whole reactions that were checked against tabulated enthalpies (of metal halides, carbonyls and RuO₄), all four methods put the way from the gaseous precursor to the film too far uphill, by a mean 1.6 to 1.9 eV a molecule (47% to 57% of the mean size). Their spread doesn't show this error, and how it's shared among the steps is unknown.", "A random 162 steps were searched again on PET-MAD alone, about three times as hard and from another seed. In rev-vdW-DF2 its top was over 0.1 eV lower (about 14% of a typical barrier) in 24, and that much higher in 11. Only 10 of the lower ones were converged saddles that lead to the products, and those were at most 0.5 eV lower.", "As a test of the program alone, VASP made r²SCAN+rVV10 single points on the same structures for 1099 steps of smaller fragments without spin. Its barriers differed from our DFT code's by a mean 0.004 eV (0.6% of their mean size), and by at most 0.03."], "outcome": "The top is a saddle that was converged on DFT's forces, with a negative curvature along its mode. DFT relaxations from its two sides gave the structures before and after it. Those could stop at 0.05 eV/Å, so either may be a shelf and no true minimum.", "top_above_the_reactants_eV": {"rev-vdW-DF2": 2.12, "r²SCAN+rVV10": 2.11, "optB88-vdW": 2.02, "RPBE": 2.08, "range": "0.10 eV, 5% of their mean size (0.10 eV without RPBE)"}, "reaction_energy_eV": {"rev-vdW-DF2": 1.54, "r²SCAN+rVV10": 1.43, "optB88-vdW": 1.41, "RPBE": 1.29, "range": "0.25 eV, 18% of their mean size (0.13 eV without RPBE)", "signs": "agree"}, "rates": {"about": "By transition-state theory, at kT/h over the highest in free energy of the top and the two sides, with no tunnelling, diffusion or count of equivalent paths. Where two fragments meet, a constant is per site, and is to be multiplied by both coverages. The adsorbate's atoms vibrate harmonically on a rigid slab, with imaginary modes and those under 50 cm⁻¹ raised to that, which understates the entropy of what is loosely bound.", "°C": [200, 300, 400], "forward": {"rev-vdW-DF2_zero_point_change_to_the_top_eV": -0.03, "rev-vdW-DF2_prefactor_over_the_top_at_300_°C_per_s": "8.6e+12", "log10_rate_constant_per_s": {"rev-vdW-DF2": [-9.4, -5.4, -2.7], "r²SCAN+rVV10": [-9.3, -5.4, -2.6], "optB88-vdW": [-8.4, -4.6, -2.0], "RPBE": [-8.9, -5.1, -2.4], "range": [1.0, 0.8, 0.7], "range_without_RPBE": [1.0, 0.8, 0.7]}}, "backward": {"rev-vdW-DF2_zero_point_change_to_the_top_eV": -0.03, "rev-vdW-DF2_prefactor_over_the_top_at_300_°C_per_s": "4.7e+12", "log10_rate_constant_per_s": {"rev-vdW-DF2": [6.8, 7.8, 8.6], "r²SCAN+rVV10": [5.7, 6.9, 7.8], "optB88-vdW": [6.5, 7.6, 8.4], "RPBE": [4.5, 6.0, 7.0], "range": [2.3, 1.8, 1.6], "range_without_RPBE": [1.1, 0.9, 0.8]}}}, "in_rev-vdW-DF2": {"apart": {"Hf(NH)Br2*": "Hf to 4 Hf and 1 N; Br to 1 Hf (×2); N to 1 Hf", "HfBr2*": "Hf to 4 Hf and 1 N; Br to 1 Hf (×2)", "NH*": "N to 1 Hf"}, "along_the_path": {"before": {"eV_against_the_top_on_the_structures_mesh": -2.08, "parting_Hf1–N4_Å": 1.98, "bonded": "Hf to 4 Hf and 1 N; Br to 1 Hf (×2); N to 1 Hf"}, "top": {"eV_against_the_top_on_the_structures_mesh": 0.0, "parting_Hf1–N4_Å": 3.41, "bonded": "Hf to 4 Hf and 1 N; Br to 1 Hf (×2); N to 2 Hf"}, "after": {"eV_against_the_top_on_the_structures_mesh": -0.41, "parting_Hf1–N4_Å": 3.89, "bonded": "Hf to 4 Hf and 1 N; Br to 1 Hf (×2); N to 2 Hf"}}, "at_the_top": {"bonds_to_the_slab_Å": {"Hf1–N(s)": [2.09], "Hf1–Hf(s)": [3.02, 3.14, 3.15, 3.17], "Br2–Hf(s)": [2.83], "Br3–Hf(s)": [2.82], "N4–Hf(s)": [1.95, 2.65]}, "own_bonds_Å": {"Hf1–Br2": 2.59, "Hf1–Br3": 2.61, "N4–H5": 1.02}, "bader_charge_e": -1.23, "bader_charges_e": {"Hf1": 1.15, "Br2": -0.68, "Br3": -0.67, "N4": -1.38, "H5": 0.34}, "work_function_eV": {"clean": 2.87, "with_it": 3.51}, "d_band_centre_of_the_bonded_atoms_when_clean_eV": 1.44, "largest_move_of_a_slab_atom_Å": 0.41, "wavenumbers_cm-1": "174i 46 51 58 82 99 102 145 168 182 210 255 582 650 3475", "structure_Å": "Hf1 0.00 0.00 2.10; Br2 -1.08 -2.25 2.79; Br3 1.17 2.24 2.75; N4 3.32 -0.73 1.87; H5 3.62 -0.52 2.83; Hf(s) -1.96 0.96 0.02; Hf(s) -0.87 -2.14 -0.02; Hf(s) 2.31 -1.10 0.25; Hf(s) 1.15 2.02 -0.06; N(s) 0.19 -0.08 0.02; Hf(s) 5.12 -0.11 0.03"}}, "run_times": ["a search for a fragment's poses with the learned potential PET-MAD (85 atoms): 314 s on 16 vCPUs (Intel Xeon).", "a search for a step's saddles with the learned potential PET-MAD (85 atoms): 515 s on 16 vCPUs (AMD EPYC).", "rev-vdW-DF2 search for a saddle and its ends in our DFT code, with the learned potential PET-MAD choosing the steps (85 atoms): 1,451 s on 16 vCPUs (Intel Xeon).", "rev-vdW-DF2 relaxation of a slab in our DFT code (80 atoms): 41 s on 16 vCPUs (AMD EPYC).", "rev-vdW-DF2 single point on a slab in our DFT code, with a search for lower electronic states, 3 runs (80 to 85 atoms): 29 to 583 s each on 16 vCPUs (AMD EPYC, Intel Xeon).", "r²SCAN+rVV10 single point on a slab in our DFT code, with a search for lower electronic states, 2 runs (80 to 85 atoms): 187 to 399 s each on 16 vCPUs (AMD EPYC, Intel Xeon).", "optB88-vdW single point on a slab in our DFT code, with a search for lower electronic states, 2 runs (80 to 85 atoms): 72 to 164 s each on 16 vCPUs (AMD EPYC, Intel Xeon).", "RPBE single point on a slab in our DFT code, with a search for lower electronic states, 2 runs (80 to 85 atoms): 51 to 82 s each on 16 vCPUs (AMD EPYC).", "searches for saddles and their ends with a learned potential, and not DFT (85 atoms): 18 s on one shared H100.", "rev-vdW-DF2 force constants of an adsorbate by finite differences in our DFT code (85 atoms): 439 s on 16 vCPUs (AMD EPYC)."]}